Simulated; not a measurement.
{"material": "amorphous SiO₂/largely crystalline HfO₂ with an oxide layer of 75% Y and 25% Lu", "family": "dipole layers between amorphous silica and largely crystalline hafnia", "design": {"dopant": "Y", "codopant": "Lu", "share": 25}, "added_cations_1e14_per_cm2": {"Lu": 1.81, "Y": 5.44}, "method": "Learned potentials made this structure. NEP89 quenched the two films, and PET-MAD relaxed them, and then, with every mass set to 25 u, melted the middle of the stack at 5000 K, held it at 3200 K for 4.5 ps, cooled it to 1400 K in 9 ps and then to 100 K, and relaxed it. r²SCAN at 500 eV (PAW, Γ point, dipole correction) then relaxed it for up to 12 steps, towards 0.12 eV/Å. Atoms tagged 0 stayed where the potentials put them, and those tagged 2 moved as one body. The undoped stacks' and crystalline oxides' values were calculated beforehand in the DFT code, with the same PAW files. A threshold shift is the vacuum step of a blank, which is the same stack with a layer of HfO₂, less this stack's.", "check_against_measurements": "This method missed its check: for six elements, differences between mean shifts were 0.32 V off, where 0.25 was allowed and predicting no change gives 0.44. That supports a large change's direction, and not its size. The other quantities are unchecked. No measured shift was compared for Lu. Measured with Y alone, in other stacks: −0.14 V for 0.1 nm of its oxide, and −0.22 V for 0.7 nm (Zheng et al., IEEE Transactions on Electron Devices, 2022).", "limits": "There is no silicon channel, gate metal or fixed charge, and the layer was put at the interface by hand. The potentials have no explicit long-range electrostatics. PET-MAD's energies favour large dipoles more than r²SCAN's do, so it probably exaggerates differences between layers. The slab's free faces can set its gap. The melt's height is fixed by an assumed volume for each oxide, which the added thickness mostly repeats.", "note": "This is one small glass. Its step scatters from glass to glass by 0.6 to 1.2 V, depending on the layer, so only the mean of many is a prediction. A state's shares are as the DFT code divides it among the atoms, and another division would give other shares.", "zero_of_the_shifts": "The blank only adds HfO₂ to HfO₂, which should shift nothing, yet its vacuum step lies 0.26 ± 0.05 V from that of the stack with no layer, for an unknown cause. So the zero of these shifts is unsure by about that much, and those from the blank were mostly more negative than the measured ones.", "threshold_shift_of_all_cells_V": {"mean": -0.288, "standard_error": 0.077, "cells": 128, "mean_from_the_stack_with_no_layer": -0.024}, "r2SCAN": {"vacuum_step_hafnia_less_silica_eV": -1.598, "slab_gap_eV": 4.092, "highest_filled_state_shares": {"Si": 0.01, "O": 0.93, "Hf": 0.05, "Y": 0.01, "Lu": 0.01}, "lowest_empty_state_shares": {"Si": 0.0, "O": 0.39, "Hf": 0.61, "Y": 0.0, "Lu": 0.0}, "threshold_shift_V": -0.804, "largest_force_left_eV_per_angstrom": 1.007, "dopants": {"Lu": {"effective_coordination_number": 5.34, "oxygen_bond_angstrom": 2.218, "share_of_its_oxygens_on_Si": 0.9, "share_of_its_oxygens_on_Hf": 0.1}, "Y": {"effective_coordination_number": 5.68, "oxygen_bond_angstrom": 2.307, "share_of_its_oxygens_on_Si": 0.37, "share_of_its_oxygens_on_Hf": 0.7}}, "Si_O_Si_bridges": 41, "oxygens_on_one_Si": 14, "O_O_bonds": 0}, "structure_from_the_learned_potentials": {"cell_angstrom": [10.5, 10.5, 29.0], "elements": "Si O O O O O Si Si Si O O Si O O O O Si O Si O O Si Si O O O Si O O Si O O Si Si O Si O Si O O Si Si Si O O O O O Si O O O O O O O O O Si O O O Si O Si O Si O O O Si O Hf Hf Hf O O O O O O O O O O O O Hf Hf Hf O O Hf Hf Hf O Hf Hf O Hf Hf O O O O O Hf O O O Hf Hf O Hf O O O Hf O Hf O O O O O O O O Hf O O O O O O Hf Hf Hf O Hf O O O O Y O Y O O O O Y Y O O Y O O Lu O O Y O Lu", "tags": "11100010111010010101100000010100011110001100100101010010101101101001010122221122211221111112112221212121112211112111221221111222221221212221112211111111111111111111", "positions_angstrom": [[9.425, 5.375, 11.384], [9.032, 5.512, 9.804], [5.228, 9.455, 10.11], [1.648, 9.165, 5.527], [3.771, 7.743, 5.149], [7.476, 1.032, 5.79], [2.491, 9.766, 13.129], [8.667, 5.42, 8.204], [6.695, 4.096, 12.086], [9.636, 1.428, 12.402], [4.13, 2.313, 11.232], [5.131, 8.196, 5.936], [8.254, 8.031, 14.374], [7.151, 5.95, 8.084], [3.136, 3.356, 7.093], [4.957, 7.071, 11.533], [9.757, 3.975, 6.181], [8.267, 4.392, 11.95], [4.71, 3.02, 7.065], [1.261, 0.172, 12.518], [1.966, 4.208, 9.35], [0.182, 9.459, 6.143], [2.316, 7.725, 5.846], [6.136, 0.165, 7.813], [9.752, 8.157, 5.806], [8.655, 4.036, 7.37], [6.038, 0.501, 6.253], [6.325, 1.363, 10.271], [9.465, 2.635, 5.376], [1.815, 4.13, 10.977], [4.958, 1.707, 6.127], [1.26, 6.576, 5.426], [10.224, 6.617, 5.991], [4.28, 8.391, 10.861], [3.404, 0.214, 14.01], [5.283, 2.64, 10.186], [6.098, 10.082, 16.01], [5.891, 5.716, 7.095], [1.317, 1.88, 8.394], [0.708, 3.971, 6.898], [6.421, 10.39, 9.447], [4.231, 5.874, 12.393], [0.189, 0.71, 8.553], [9.818, 6.382, 7.563], [5.969, 0.367, 13.446], [0.458, 9.828, 7.719], [9.933, 0.17, 5.428], [7.762, 9.968, 10.204], [9.016, 1.282, 6.144], [1.442, 2.589, 11.423], [6.062, 6.858, 5.921], [0.127, 0.537, 10.15], [9.345, 1.273, 7.764], [4.539, 5.926, 7.986], [3.354, 7.696, 9.739], [2.402, 7.455, 7.456], [9.423, 6.522, 12.566], [9.585, 5.311, 5.253], [0.498, 1.268, 11.562], [3.131, 4.89, 11.629], [4.741, 8.423, 7.507], [3.301, 9.107, 11.908], [8.865, 6.57, 14.141], [5.104, 2.772, 8.609], [6.69, 0.65, 14.874], [5.697, 9.625, 5.43], [1.774, 3.389, 7.963], [0.478, 4.934, 11.406], [5.662, 4.224, 6.495], [5.579, 5.026, 12.921], [3.788, 7.325, 8.263], [6.434, 2.062, 15.658], [4.397, 4.49, 23.411], [7.898, 9.743, 23.429], [6.147, 1.826, 22.314], [7.897, 0.711, 22.036], [9.717, 4.425, 19.233], [6.251, 4.739, 19.805], [6.149, 8.448, 23.798], [4.398, 3.237, 21.826], [7.901, 8.492, 21.843], [7.363, 4.808, 17.386], [6.156, 2.184, 20.048], [6.145, 5.638, 23.843], [6.144, 0.392, 23.85], [2.96, 10.128, 16.868], [9.644, 2.056, 20.212], [1.672, 6.652, 14.57], [4.188, 8.679, 19.791], [6.125, 6.251, 18.194], [6.163, 7.638, 19.98], [4.397, 0.71, 22.029], [2.158, 3.476, 15.653], [0.923, 3.255, 19.642], [4.397, 9.745, 23.426], [0.897, 0.711, 22.029], [0.897, 4.492, 23.416], [7.884, 3.466, 19.657], [4.4, 8.49, 21.842], [2.633, 6.016, 18.223], [7.896, 4.49, 23.414], [1.412, 4.457, 17.354], [2.647, 0.394, 23.847], [4.191, 2.304, 18.037], [9.748, 10.201, 16.67], [2.567, 4.556, 19.708], [2.649, 7.08, 22.323], [9.644, 3.198, 23.789], [0.928, 1.686, 18.284], [4.75, 10.338, 18.969], [4.448, 3.563, 19.633], [0.84, 8.298, 19.757], [9.65, 8.451, 23.799], [8.101, 8.512, 19.72], [9.882, 9.714, 19.634], [2.694, 2.071, 20.208], [7.898, 5.966, 22.031], [9.646, 1.829, 22.318], [6.028, 7.247, 16.425], [9.649, 7.082, 22.324], [2.649, 5.639, 23.844], [0.81, 7.035, 18.203], [8.113, 2.171, 18.106], [9.622, 7.266, 20.294], [2.629, 7.202, 20.183], [2.648, 3.199, 23.781], [0.893, 3.238, 21.832], [9.648, 0.394, 23.851], [2.647, 1.828, 22.312], [7.897, 3.239, 21.829], [4.161, 7.563, 18.16], [9.647, 5.639, 23.844], [0.899, 5.963, 22.03], [2.344, 9.7, 19.662], [0.898, 8.489, 21.842], [9.541, 0.743, 18.362], [0.897, 9.745, 23.425], [6.148, 7.081, 22.322], [6.146, 3.196, 23.783], [2.851, 0.758, 18.432], [1.065, 1.958, 15.244], [6.1, 3.996, 10.582], [4.399, 5.964, 22.025], [2.647, 8.451, 23.796], [4.156, 8.572, 16.081], [8.234, 0.375, 14.491], [9.665, 5.66, 17.419], [3.487, 6.597, 13.612], [4.476, 4.997, 17.963], [1.663, 8.734, 14.099], [1.501, 4.71, 14.354], [6.258, 4.281, 15.421], [7.85, 8.738, 16.32], [10.163, 6.554, 15.235], [4.038, 3.354, 14.91], [6.144, 1.139, 17.894], [7.644, 10.02, 18.455], [2.68, 6.777, 16.205], [4.443, 1.936, 13.298], [8.168, 7.298, 18.083], [6.596, 2.692, 12.865], [10.444, 0.312, 14.655], [7.936, 5.32, 14.585], [7.651, 0.74, 12.045]]}, "structure_after_r2SCAN": {"cell_angstrom": [10.5, 10.5, 29.0], "elements": "Si O O O O O Si Si Si O O Si O O O O Si O Si O O Si Si O O O Si O O Si O O Si Si O Si O Si O O Si Si Si O O O O O Si O O O O O O O O O Si O O O Si O Si O Si O O O Si O Hf Hf Hf O O O O O O O O O O O O Hf Hf Hf O O Hf Hf Hf O Hf Hf O Hf Hf O O O O O Hf O O O Hf Hf O Hf O O O Hf O Hf O O O O O O O O Hf O O O O O O Hf Hf Hf O Hf O O O O Y O Y O O O O Y Y O O Y O O Lu O O Y O Lu", "tags": "11100010111010010101100000010100011110001100100101010010101101101001010122221122211221111112112221212121112211112111221221111222221221212221112211111111111111111111", "positions_angstrom": [[9.493, 5.285, 11.334], [9.034, 5.468, 9.792], [5.288, 9.376, 10.069], [1.648, 9.165, 5.527], [3.771, 7.743, 5.149], [7.476, 1.032, 5.79], [2.477, 9.687, 13.027], [8.667, 5.42, 8.204], [6.753, 4.002, 12.042], [9.683, 1.406, 12.423], [4.167, 2.279, 11.19], [5.131, 8.196, 5.936], [7.775, 7.44, 14.104], [7.151, 5.95, 8.084], [3.136, 3.356, 7.093], [5.026, 7.027, 11.556], [9.757, 3.975, 6.181], [8.323, 4.34, 11.944], [4.71, 3.02, 7.065], [1.269, 0.083, 12.364], [2.068, 4.176, 9.344], [0.182, 9.459, 6.143], [2.316, 7.725, 5.846], [6.136, 0.165, 7.813], [9.752, 8.157, 5.806], [8.655, 4.036, 7.37], [6.038, 0.501, 6.253], [6.354, 1.3, 10.21], [9.465, 2.635, 5.376], [1.909, 4.09, 10.964], [4.958, 1.707, 6.127], [1.26, 6.576, 5.426], [10.224, 6.617, 5.991], [4.355, 8.328, 10.849], [3.353, 0.15, 13.914], [5.329, 2.586, 10.161], [6.08, 9.403, 15.566], [5.891, 5.716, 7.095], [1.317, 1.88, 8.394], [0.708, 3.971, 6.898], [6.45, 10.329, 9.398], [4.306, 5.835, 12.418], [0.189, 0.71, 8.553], [9.818, 6.382, 7.563], [5.946, 0.034, 13.013], [0.458, 9.828, 7.719], [9.933, 0.17, 5.428], [7.829, 9.904, 10.077], [9.016, 1.282, 6.144], [1.5, 2.559, 11.424], [6.062, 6.858, 5.921], [0.064, 0.581, 10.14], [9.345, 1.273, 7.764], [4.539, 5.926, 7.986], [3.394, 7.637, 9.756], [2.402, 7.455, 7.456], [9.559, 6.376, 12.57], [9.585, 5.311, 5.253], [0.524, 1.271, 11.54], [3.192, 4.879, 11.644], [4.741, 8.423, 7.507], [3.348, 9.046, 11.852], [8.802, 6.26, 14.048], [5.104, 2.772, 8.609], [6.558, 0.086, 14.51], [5.697, 9.625, 5.43], [1.774, 3.389, 7.963], [0.539, 4.882, 11.285], [5.662, 4.224, 6.495], [5.667, 4.959, 12.888], [3.788, 7.325, 8.263], [6.094, 1.458, 15.264], [4.208, 3.968, 22.995], [7.708, 9.22, 23.013], [5.958, 1.303, 21.898], [7.708, 0.188, 21.62], [9.546, 3.894, 18.85], [6.02, 4.238, 19.505], [5.96, 7.926, 23.382], [4.209, 2.715, 21.41], [7.712, 7.969, 21.427], [7.237, 4.19, 17.266], [5.978, 1.679, 19.587], [5.956, 5.115, 23.427], [5.955, -0.131, 23.434], [3.098, 9.462, 16.521], [9.457, 1.527, 19.795], [1.464, 6.535, 14.324], [4.006, 8.201, 19.379], [5.896, 5.666, 17.964], [5.991, 7.118, 19.638], [4.208, 0.187, 21.613], [2.068, 3.376, 15.29], [0.748, 2.753, 19.232], [4.208, 9.222, 23.01], [0.708, 0.189, 21.613], [0.708, 3.969, 23.0], [7.666, 2.98, 19.182], [4.21, 7.967, 21.426], [2.441, 5.541, 17.941], [7.707, 3.967, 22.998], [1.217, 4.032, 17.042], [2.458, -0.128, 23.431], [3.993, 1.776, 17.603], [9.755, 9.808, 16.323], [2.335, 4.045, 19.396], [2.46, 6.558, 21.907], [9.455, 2.676, 23.373], [0.763, 1.173, 17.88], [4.594, 9.889, 18.709], [4.207, 2.981, 19.246], [0.64, 7.817, 19.363], [9.461, 7.928, 23.383], [7.901, 7.994, 19.316], [9.678, 9.199, 19.256], [2.529, 1.531, 19.782], [7.709, 5.443, 21.615], [9.457, 1.306, 21.902], [5.708, 6.038, 15.938], [9.46, 6.559, 21.908], [2.46, 5.116, 23.428], [0.601, 6.54, 17.861], [7.917, 1.631, 17.666], [9.402, 6.749, 19.865], [2.454, 6.71, 19.768], [2.459, 2.676, 23.365], [0.704, 2.716, 21.416], [9.459, -0.129, 23.434], [2.458, 1.305, 21.896], [7.708, 2.716, 21.413], [4.155, 7.014, 17.794], [9.458, 5.116, 23.428], [0.71, 5.44, 21.614], [2.15, 9.172, 19.166], [0.709, 7.966, 21.426], [9.372, 0.286, 18.052], [0.708, 9.222, 23.009], [5.959, 6.558, 21.906], [5.957, 2.674, 23.367], [2.688, 0.217, 17.923], [1.057, 1.8, 14.962], [6.181, 3.922, 10.543], [4.21, 5.441, 21.609], [2.458, 7.928, 23.38], [4.224, 7.782, 15.635], [8.16, -0.073, 14.206], [9.46, 5.156, 17.041], [3.554, 6.562, 13.65], [4.224, 4.444, 17.712], [1.589, 8.596, 13.866], [1.286, 4.617, 14.025], [6.206, 4.045, 15.206], [8.072, 8.399, 15.976], [10.016, 6.679, 15.138], [3.975, 3.267, 14.649], [5.933, 0.584, 17.468], [7.518, 9.51, 18.013], [2.435, 6.345, 15.96], [4.535, 1.747, 13.231], [7.88, 6.823, 17.633], [6.67, 2.602, 12.828], [10.408, 0.179, 14.401], [8.275, 4.88, 14.717], [7.727, 0.624, 11.896]]}, "run_times": ["melt and quench of 2 cells with the learned potential PET-MAD, 64 runs (164 atoms): 2,551 to 5,134 s each on 4 vCPUs (AMD EPYC, Intel Xeon).", "r²SCAN relaxation, 128 runs (164 atoms): 140 to 786 s each on 16 vCPUs (AMD EPYC, Intel Xeon).", "HSE06 single point, 4 runs (164 atoms): 558 to 772 s each on 16 vCPUs (AMD EPYC)."]}